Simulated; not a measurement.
{"formula": "Pb4AlSb3O13", "space_group": "R3m", "property": "band gap", "method": {"name": "HSE06, without phonons or spin–orbit coupling, but for the values that name the coupling", "program": "dft", "known_error": "In our tests on 31 oxides and halides of Zn, Cd, Ga, In, Ge, Sn or Sb, HSE06's gap was nearly always narrower than the measured one, by 0.55 eV on average."}, "notes": ["The change that spin–orbit coupling makes to the gap is from HSE06 made self-consistent with it.", "Coordinates of k are in the reciprocal axes of the conventional cell."], "structure": {"cell": {"a": 7.414, "c": 17.836}, "sites": [["Pb", "3a", 0, 0, 0], ["Pb", "9b", 0.1634, 0.8366, 0.8366], ["Al", "3a", 0, 0, 0.5015], ["Sb", "9b", 0.1662, 0.8338, 0.3359], ["O", "3a", 0, 0, 0.1271], ["O", "9b", 0.1265, 0.8735, 0.4416], ["O", "9b", 0.1323, 0.8677, 0.694], ["O", "9b", 0.203, 0.797, 0.9786], ["O", "9b", 0.2048, 0.7952, 0.2293]], "relaxed_in": "r²SCAN", "starting_structure": "a calculated one from the Materials Project"}, "values": {"band_gap_eV": 2.21, "gap_type": "indirect", "valence_top_at": "zone-boundary point k = (0, 0.5, 1)", "conduction_bottom_at": "Γ", "least_direct_gap_eV": 2.95, "least_direct_gap_at": "Γ", "band_gap_with_spin_orbit_eV": 2.08, "least_direct_gap_with_spin_orbit_eV": 2.82}, "ground_state": {"method": "r²SCAN", "program": "dft", "energy_above_hull_meV_per_atom": 0, "band_gap_eV": 1.59, "band_gap_with_spin_orbit_eV": 1.47, "magnetic_order": "none"}, "run_times": {"this_property": ["HSE06 single point with band energies, 2 runs (21 atoms): 23 s (16 k-points, bands at 1 k-point) and 36 s (50 k-points, bands at 2 k-points) on 16 vCPUs.", "HSE06+SOC single point with band energies (21 atoms, 16 k-points, bands at 1 k-point): 4.0 min on 32 vCPUs (Intel Xeon).", "Together these used 2.4 vCPU-hours."]}}